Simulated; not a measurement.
{"material": "Hf0.5Zr0.5O2 with Si on 12.5% of the cation sites, stress-free", "wanted": "its permittivity, stiffness and piezoelectric constants", "series": ["Hf0.5Zr0.5O2 with n Si on cation sites, in a cell of 32 formula units, stress-free: the number n changes", "Fluorite oxides with 4 Si on cation sites, in a cell of 32 formula units, stress-free: the host changes", "Hf0.5Zr0.5O2 with 4 X on cation sites, in a cell of 32 formula units, stress-free: the element X changes"], "method": "Plane-wave PAW DFT in our DFT code, at 0 K, in a neutral periodic cell of 32 formula units, Hf14Zr14Si4O64, with a smooth cutoff centred at 570 eV (510 in HSE06). Structures were searched with the learned potential PET-MAD, and relaxed on the forces of r²SCAN+rVV10. The cations are in one fixed quasi-random arrangement. The search for the tetragonal phase leans against forms in which Hf and Zr lose their eighth bond, so such a form can lie lower. The cell's edges are relaxed and its angles held, but for the monoclinic one. Values in r²SCAN, PBEsol, LDA and HSE06 are each relaxed again in that functional, on its own lattice. Gaps are between the last filled and the first empty level on four k-points that include Γ, after a search for lower electronic states. Optical permittivities and Born charges are by perturbation theory, on k-points that our DFT code refines. The ions' harmonic response, the stiffness and the Berry phases are by finite differences on the k-point (¼, ¼, ¼), and in HSE06 on those four points.", "definitions": "Permittivities are relative and at fixed strain, stiffnesses are at fixed field, and piezoelectric constants are the proper ones. All are those of one domain, with no part from moving walls, hopping defects or a change of phase. Axes 1, 2 and 3 are x, y and z, which lie along or near each cell's a, b and c. In the polar phase a is the long axis, and c points along the polarisation as counted from the fluorite structure. The tetragonal phase has a cell like the fluorite's, and its fourfold axis is that of its largest shift, which is usually a. d33f is along c, with the plane across it clamped. A mean is a third of the trace. The effective polar frequency is that at which one vibration with all the Born charges' strength would give the ions' part of the permittivity. The shifts are means along axis 3, for a field or a strain along it, and linearity is tested only there. Coordinations are Hoppe's effective ones.", "known_errors": ["Mean errors of r²SCAN+rVV10 against measurements at room temperature, with marks that were set beforehand: monoclinic and polar fluorites' static permittivity, 17% on 4 values (mark 25%); bulk yttria-stabilised zirconia's static permittivity, 21% on 4 values (mark 20%) and 44% on 1 change with doping, which misses; doped tetragonal and cubic films' static permittivity, 41% on 6 values (mark 25%), which misses; yttria-stabilised zirconia's optical permittivity, 9% on 1 value (mark 10%).", "For HfO2 and its alloys alone, the sizes were off by these amounts: static permittivity −31 to +145% (8 values).", "For ZrO2 and its alloys alone, the sizes were off by these amounts: static permittivity −11 to +27% (6 values); optical permittivity +9% (1 value).", "Laboratories differ by up to about half on these permittivities. Stiffnesses, piezoelectric constants, strained films and uncompensated vacancies weren't checked against measurements.", "Against denser k-meshes, in one or two doped cells, the semilocal permittivities, stiffnesses and e33 moved by 0.2% at most, and the shears' e by under 2%, but the one k-point splits tetragonal HfO2's two equal principal values by up to 6%.", "In 16 polar cells VASP, along our DFT code's patterns of shifts, differed on average by 2.9% in the ions' part of ε33, 3.7% in e33 and 0.6% in C33.", "In 3 doped hafnias, the standard deviation between two or three quasi-random arrangements was 0 to 2% in the monoclinic phase's mean static permittivity, 1 to 5% in the polar one's, 18 to 39% in the tetragonal one's and 7 to 43% in e33.", "In 5 doped zirconias, the standard deviation between two or three quasi-random arrangements was 0 to 1% in the monoclinic phase's mean static permittivity, 1 to 10% in the polar one's, 2 to 7% in the tetragonal one's and 3 to 32% in e33."], "doubts": ["Some of these results are doubtful; see the notes after them."], "phases": {"polar orthorhombic (Pca2₁)": {"not_found": "It relaxed to a structure nearer to the tetragonal phase. It ended 0.35 Å rms from the pure tetragonal phase, with 2 atoms over 0.7 Å from its sites, and 17% of the way to the monoclinic phase."}, "tetragonal (P4₂/nmc)": {"mean_static_permittivity": {"r²SCAN+rVV10": 29.3, "r²SCAN": 32.3, "PBEsol": 31.1, "LDA": 27.7, "HSE06": 28.7}, "static_permittivity's_principal_values": {"r²SCAN+rVV10": [19.5, 32.5, 35.9], "r²SCAN": [20.3, 35.2, 41.4], "PBEsol": [20.7, 35.1, 37.5], "LDA": [19.8, 30.9, 32.6], "HSE06": [18.9, 32.6, 34.5]}, "mean_optical_permittivity": {"r²SCAN+rVV10": 4.68, "r²SCAN": 4.65, "PBEsol": 5.09, "LDA": 5.1, "HSE06": 4.36}, "gap_eV": {"r²SCAN+rVV10": 4.47, "r²SCAN": 4.48, "PBEsol": 3.97, "LDA": 3.95, "HSE06": 5.64}, "lattice_constants_A": {"r²SCAN+rVV10": [5.228, 5.003, 5.053], "r²SCAN": [5.264, 5.018, 5.057], "PBEsol": [5.215, 4.999, 5.051], "LDA": [5.147, 4.959, 5.019], "HSE06": [5.266, 5.015, 5.045]}, "share_of_Hf_and_Zr_with_eight_bonds_of_those_that_vacancies_allow": {"r²SCAN+rVV10": 0.54, "r²SCAN": 0.46, "PBEsol": 0.61, "LDA": 0.64, "HSE06": 0.36}, "no_value": {"r²SCAN+rVV10": "It's unstable against some strain, so nothing that rests on its stiffness is given."}, "what_explains_them_in_r²SCAN+rVV10": {"volume_per_cation_site_A3": 33.05, "density_g_per_cm3": 7.713, "by_element": {"Si": {"coordination": 4.2, "bond_A": 1.68, "bader_charge_e": 3.31, "mean_born_charge_e": 3.87, "shift_against_O_pm_per_MV_per_cm": 0.56}, "Hf": {"coordination": 6.5, "bond_A": 2.126, "bader_charge_e": 2.74, "mean_born_charge_e": 5.2, "shift_against_O_pm_per_MV_per_cm": 1.33}, "Zr": {"coordination": 6.2, "bond_A": 2.127, "bader_charge_e": 2.7, "mean_born_charge_e": 5.32, "shift_against_O_pm_per_MV_per_cm": 1.22}, "O": {"coordination": 2.7, "bond_A": 2.014, "bader_charge_e": -1.4, "mean_born_charge_e": -2.54}}, "largest_shear_stress_that_the_held_shape_leaves_GPa": 1.5, "anions'_mean_tetragonal_shift_along_a_b_c_A": [0.35, 0.02, 0.09], "effective_polar_frequency_per_cm": 264, "ions'_part_of_the_permittivity_33": {"linear": 28.9, "between fields of ±1 MV/cm": 29.0}}}, "monoclinic (P2₁/c)": {"not_found": "It relaxed to a structure nearer to the tetragonal phase. It ended 0.39 Å rms from the pure tetragonal phase, with 4 atoms over 0.7 Å from its sites, and 26% of the way to the monoclinic phase."}}, "changes": {"from": "Hf0.5Zr0.5O2, stress-free", "the tetragonal phase's mean static permittivity": {"r²SCAN+rVV10": -30.9, "r²SCAN": -45.0, "PBEsol": -32.3, "LDA": -18.5, "HSE06": -34.2, "methods_agree_on_the_sign": "yes"}}, "r²SCAN+rVV10_structure_of_the_tetragonal_phase": {"cell_A": [[10.457, 0.0, 0.0], [0.0, 10.007, 0.0], [0.0, 0.0, 10.106]], "fractional_positions": {"Si": "0.0124 0.9846 0.0090; 0.2474 0.5055 0.2524; 0.4776 0.5056 0.5156; 0.5791 0.7926 0.7763", "Hf": "0.0044 0.0012 0.5051; 0.0129 0.2262 0.7651; 0.9820 0.4981 0.5052; 0.9998 0.7503 0.2509; 0.2431 0.2546 0.5003; 0.2306 0.7267 0.4960; 0.4935 0.2697 0.2677; 0.4882 0.2609 0.7407; 0.4981 0.5094 0.9971; 0.5110 0.7268 0.2619; 0.7447 0.0360 0.7308; 0.7323 0.2524 0.9797; 0.7615 0.2478 0.4749; 0.7529 0.7447 0.0122", "Zr": "0.0089 0.2305 0.2341; 0.9935 0.4809 0.9903; 0.0033 0.7557 0.7613; 0.2651 0.9897 0.2412; 0.2736 0.9762 0.7319; 0.2578 0.2428 0.0058; 0.2387 0.4980 0.7506; 0.2529 0.7313 0.0011; 0.5030 0.0022 0.9964; 0.4931 0.9948 0.4851; 0.7447 0.9915 0.2421; 0.7652 0.4791 0.2391; 0.7422 0.5130 0.7409; 0.7615 0.7570 0.5092", "O": "0.1726 0.1381 0.1557; 0.0991 0.1421 0.3982; 0.1486 0.1153 0.6457; 0.0910 0.0934 0.9137; 0.0963 0.3559 0.1016; 0.1745 0.4002 0.3564; 0.0791 0.3575 0.6080; 0.1452 0.3496 0.8625; 0.1621 0.6063 0.1509; 0.0739 0.6376 0.3966; 0.1290 0.6182 0.6373; 0.0982 0.6146 0.8891; 0.0949 0.8746 0.1034; 0.1520 0.8713 0.3553; 0.1018 0.8634 0.6105; 0.1819 0.8396 0.8433; 0.4190 0.1456 0.1189; 0.3517 0.1342 0.3700; 0.4041 0.1180 0.6185; 0.3462 0.1079 0.8725; 0.3453 0.4060 0.1643; 0.4183 0.3767 0.4298; 0.3208 0.3401 0.6648; 0.4042 0.3537 0.9073; 0.4144 0.6576 0.1049; 0.3252 0.6228 0.3373; 0.3625 0.5894 0.5894; 0.3452 0.5967 0.8808; 0.3371 0.9038 0.0746; 0.4135 0.8830 0.3323; 0.3467 0.8726 0.5740; 0.4448 0.8617 0.8317; 0.6696 0.1033 0.0962; 0.6037 0.1182 0.3587; 0.6473 0.1732 0.6181; 0.5969 0.1317 0.8597; 0.5970 0.3654 0.1159; 0.6556 0.3639 0.3576; 0.5599 0.4339 0.6357; 0.6416 0.3931 0.8683; 0.6532 0.6159 0.1427; 0.5634 0.6083 0.4231; 0.6479 0.6850 0.6676; 0.5942 0.6587 0.8927; 0.5957 0.8642 0.1209; 0.6494 0.8607 0.3784; 0.5997 0.9121 0.6417; 0.6847 0.8826 0.8685; 0.9301 0.0746 0.1167; 0.8566 0.1171 0.3560; 0.8956 0.1385 0.6126; 0.8493 0.1396 0.8621; 0.8525 0.3438 0.1105; 0.9123 0.3690 0.3599; 0.8148 0.4035 0.5903; 0.8953 0.3828 0.8444; 0.9076 0.6037 0.1267; 0.8279 0.6167 0.3777; 0.8915 0.6346 0.6278; 0.8468 0.6341 0.8745; 0.8397 0.8376 0.1616; 0.9059 0.8652 0.3960; 0.8572 0.8884 0.6458; 0.9318 0.8802 0.9151"}}, "notes_on_the_results": {"doubts": ["In every method the tetragonal cell has distorted with the cell's own period, and only 36 to 64% of the Hf and Zr that could have eight bonds keep them. That can halve its permittivity.", "In r²SCAN+rVV10 the tetragonal cell would deform if it were wholly free, so its permittivity is only that of a held cell. The other methods weren't tested for that."]}, "run_times": ["one phase's search with PET-MAD, and its r²SCAN+rVV10 relaxations in our DFT code, 3 runs (96 atoms): 491 to 723 s each on 4 vCPUs (AMD EPYC).", "one phase's search with PET-MAD, and its r²SCAN+rVV10 relaxations in our DFT code, 3 runs (96 atoms): 288 to 661 s each on 8 vCPUs (AMD EPYC).", "r²SCAN+rVV10 relaxations and responses to fields and strains, for 1 phase, in our DFT code (96 atoms): 789 s on 16 vCPUs (AMD EPYC).", "the phases relaxed again in r²SCAN, in our DFT code, with steps from PET-MAD (96 atoms): 64 s on 8 vCPUs (AMD EPYC).", "r²SCAN relaxations and responses to fields and strains, for 1 phase, in our DFT code (96 atoms): 330 s on 16 vCPUs (AMD EPYC).", "the phases relaxed again in PBEsol, in our DFT code, with steps from PET-MAD (96 atoms): 32 s on 8 vCPUs (AMD EPYC).", "PBEsol relaxations and responses to fields and strains, for 1 phase, in our DFT code (96 atoms): 269 s on 16 vCPUs (AMD EPYC).", "the phases relaxed again in LDA, in our DFT code, with steps from PET-MAD (96 atoms): 57 s on 8 vCPUs (AMD EPYC).", "LDA relaxations and responses to fields and strains, for 1 phase, in our DFT code (96 atoms): 235 s on 16 vCPUs (AMD EPYC).", "HSE06 relaxations and responses to fields and strains, for 1 phase, in our DFT code (96 atoms): 104 s on one H200."]}